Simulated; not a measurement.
{"formula": "NiPdUO6", "space_group": "P4_2nm", "property": "magnetic ordering temperature, exchange couplings and magnons", "method": {"name": "r²SCAN+U (U = 2.4 eV on Ni and 1 eV on uranium) fit to collinear orders' energies, with a classical Monte Carlo", "program": "The DFT code and UppASD 6.0.2", "known_error": "On oxides and fluorides with a U it was mostly too low, and came within a quarter of the measured ordering temperature for 7 of 9 in our first test but only 1 of 11 in a second, where it gave 0.1 to 2 times the measured one, and it was far too high for a ferromagnetic iodide."}, "notes": ["These values belong to the calculated collinear order, which may well not be the real one, and another order would have others.", "The couplings are from the energies of collinear orders, with the relaxed crystal held. 14 runs were made, in cells of up to 36 atoms. The k-meshes have 24 to 75 points.", "The model leaves out anisotropy, which can hold a collinear order against a small gain.", "The Curie–Weiss temperature is much rougher than an ordering temperature, and can have the wrong sign where couplings compete.", "A coupling's neighbours are the number of such pairs that an atom of its first site has, on average.", "With the same couplings, quantum spins S would have mean-field and Curie–Weiss temperatures (S + 1)/S times as large as these classical ones.", "With a U the couplings and magnons may still be too strong. Classical spins order too low, which can hide that in the temperature.", "The values leave out spin–orbit coupling.", "The remaining notes are on the crystal's structure and ground state.", "In our tests on oxides of divalent Mn or Ni, the gap in r²SCAN with a U was mostly too narrow, by up to 1.8 eV.", "r²SCAN+U can choose the wrong magnetic order, or give one to a crystal that really has none."], "caution": "Some of these results are doubtful; see the notes after them.", "values": {"neel_temperature_K": null, "mean_field_temperature_K": null, "curie_weiss_temperature_K": -20, "model_keeps_the_order": false, "magnon_bandwidth_meV": null, "mean_spins_with_what_they_induce_μB": {"Ni": 2.0}, "chief_couplings": [{"pair": "Ni–Ni", "distance_Å": 4.74, "neighbours": 4, "spins": "half opposed", "J_meV": -0.37}, {"pair": "Ni–Ni", "distance_Å": 5.78, "neighbours": 4, "spins": "half opposed", "J_meV": -0.32}, {"pair": "Ni–Ni", "distance_Å": 5.78, "neighbours": 4, "spins": "half opposed", "J_meV": 0.31}, {"pair": "Ni–Ni", "distance_Å": 6.71, "neighbours": 2, "spins": "opposed", "J_meV": -1.74}]}, "structure": {"cell": {"a": 4.744, "c": 9.408}, "sites": [["Ni", "2a", 0, 0, 0], ["Pd", "2a", 0, 0, 0.3345], ["U", "2a", 0, 0, 0.6688], ["O", "4c", 0.1871, 0.1871, 0.1709], ["O", "4c", 0.1947, 0.1947, 0.4985], ["O", "4c", 0.2016, 0.2016, 0.8351]], "relaxed_in": "r²SCAN+U (U = 2.4 eV on Ni and 1 eV on uranium)", "starting_structure": "a calculated one from the Alexandria database"}, "ground_state": {"method": "r²SCAN+U", "program": "dft", "energy_above_hull_meV_per_atom": 20, "magnetic_order": "antiferromagnetic"}, "notes_on_the_results": {"notes": ["They are fitted to E = −Σ J e·e over pairs of unit vectors, so a positive J favours parallel spins. There are 5 couplings, out to 9.4 Å, which take in those of longer bonds. Of the couplings, 1 is too small to tell from none, and taken as none. The fit has no separate term for 3 bonds within that reach, the shortest at 6.71 Å, so their couplings are either missing or taken in by others. The fit misses the energies by 0.00 meV per spin, where those energies span 4.3 meV per spin.", "All of one atom's couplings add up to: Ni +3.49 meV. In such a sum each counts as positive where it favours this order. In the model, parallel spins lie 4.3 meV per spin above this order, with the structure held.", "Cooled in UppASD, the model ends in a spiral or canted state, 0.15 meV per spin below this order. That gain is 7.7% of the cooled state's energy. In that state the Ni–Ni pairs at 5.78 Å that are opposed in this order have a mean cosine of 0.00, and the Ni–Ni pairs at 5.78 Å that are parallel in this order have a mean cosine of 0.00.", "In a classical Monte Carlo (UppASD) the cooled state orders at 3.5 K, against 15 K in mean field. Since that state isn't the collinear order that was calculated, neither of its temperatures is given as a value."]}, "run_times": {"this_property": ["r²SCAN+U single point, 5 runs (36 atoms, spin-polarised): from 30 s to 94 s (both of those: 32 k-points) on 16 vCPUs (Intel Xeon), summing to 4.2 min.", "r²SCAN+U single point, 9 runs (spin-polarised): from 31 s (18 atoms, 75 k-points) to 2.5 min (36 atoms, 36 k-points) on 4 vCPUs, summing to 14 min.", "UppASD, classical Heisenberg Monte Carlo temperature scan with the model's ground state (4 spins and 28 couplings per cell, supercells of some thousands of spins): 28 s on 16 vCPUs (Intel Xeon).", "Together these used 2.2 vCPU-hours."]}}